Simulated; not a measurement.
{"formula": "C10H5ClO3", "space_group": "P-1", "property": "relaxed structure and formation energy", "method": {"name": "r²SCAN+rVV10", "program": "dft", "known_error": "On molecular and organic crystals with hydrogen in our tests, none with a Hubbard U, it put 14 formation energies 0.1 eV per atom below their measured enthalpies, and made volumes 5% too small, on average. Its competing phases and elements may have used any of our builds. Put on one zero, their energies agreed within 0.13 meV per atom in nine of ten, but about one magnetic run in fifty ended in another state."}, "notes": ["The hull is built from a list of measured and predicted phases of these elements, in the same method. Most of those were relaxed by a learned potential and then loosely by DFT, which in a few left the potential's cell as it was.", "The formation energy leaves out zero-point energy, which matters with so much hydrogen.", "The cohesive energy is relative to free atoms, and not to free molecules.", "An organic compound can lie far above the hull and still keep, since its bonds change only over high barriers.", "The groups are judged by their atoms' distances, and leave out bonds to metals.", "A label such as C1 counts that element's sites, in the structure's order.", "The formation energy is relative to graphite, H₂ molecules, O₂ molecules and Cl₂ molecules.", "Our list of phases has no other structure of this formula, so none was compared.", "In a crystal of molecules, the gap in r²SCAN+rVV10 was typically 35 to 45% narrower than by G₀W₀ in our tests."], "values": {"formation_energy_eV_per_atom": -0.222, "energy_above_hull_meV_per_atom": 315, "cohesive_energy_eV_per_atom": 5.41, "band_gap_eV": 2.68, "gap_is_direct": false, "least_direct_gap_eV": 2.7, "density_g_per_cm3": 1.72, "volume_Å3_per_atom": 10.6, "magnetic_order": "none", "covalent_groups_of_non_metals_per_formula_unit": {"C10H5ClO3": 1}, "dimensions_of_bonding": 0, "is_polar": false, "nearest_neighbours_Å": {"C–H": 1.08, "C–O": 1.22, "C–C": 1.36, "C–Cl": 1.72}, "neighbours": {"C1 and C4": "1 O at 1.23 to 1.37 Å and 2 C at 1.40 to 1.47 Å", "C2": "2 C at 1.38 and 1.40 Å (120° apart) and 1 Cl at 1.72 Å", "C3 and C6": "3 C at 1.36 to 1.47 Å", "C5, C7 and C9": "1 H at 1.08 Å and 2 C at 1.38 to 1.40 Å (C–C–C 120°)", "C8 and C10": "1 H at 1.08 to 1.10 Å, 1 O at 1.22 to 1.33 Å and 1 C at 1.36 to 1.47 Å (O–C–C 124 to 125°)", "H1, H2, H3, H4 and H5": "1 C at 1.08 to 1.10 Å", "O1 and O3": "1 C at 1.22 to 1.23 Å", "O2": "2 C at 1.33 and 1.37 Å (119° apart)", "Cl": "1 C at 1.72 Å"}, "lowest_mixture_of_other_formulas": [{"formula": "C", "share_of_atoms": 0.5}, {"formula": "(H3O)Cl·2H2O", "space_group": "Cc", "share_of_atoms": 0.289, "formation_energy_eV_per_atom": -1.036, "structure_is_from": "the Materials Project"}, {"formula": "(H3O)Cl", "space_group": "R3m", "share_of_atoms": 0.132, "formation_energy_eV_per_atom": -0.969, "structure_is_from": "the Materials Project"}, {"formula": "CO2", "space_group": "Pa-3", "share_of_atoms": 0.079, "formation_energy_eV_per_atom": -1.384, "structure_is_from": "the Materials Project"}], "energy_above_that_mixture_meV_per_atom": 315}, "measured": ["Measured at 100 K: a = 6.944 Å, b = 7.154 Å, c = 9.165 Å, α = 102.05°, β = 103.40° and γ = 100.65° (Ishikawa, Acta Crystallographica E, 2014; COD 2239637). The relaxed volume is 4.1% smaller. In the measured cell, the relaxed fractional coordinates put every atom but H within 0.16 Å of its measured place, and every H within 0.26 Å. A measured place of H is often rough, above all where it was found with X-rays, which hardly see H and put it too near the atom that it is bonded to.", "Measured: volume 11.05 Å³/atom (100 K, diffraction).", "Measured: volume 10.99 Å³/atom (100 K, diffraction).", "Measured: volume 10.95 Å³/atom (100 K, diffraction)."], "structure": {"cell": {"a": 6.946, "b": 7.145, "c": 8.823, "alpha": 96.12, "beta": 106.09, "gamma": 103.16}, "sites": [["C", "2i", 0.0183, 0.1283, 0.3066], ["C", "2i", 0.0207, 0.6399, 0.3026], ["C", "2i", 0.0762, 0.2475, 0.4672], ["C", "2i", 0.075, 0.7478, 0.4572], ["C", "2i", 0.1821, 0.4711, 0.7721], ["C", "2i", 0.2028, 0.9699, 0.7618], ["C", "2i", 0.2818, 0.3561, 0.5465], ["C", "2i", 0.2838, 0.0956, 0.921], ["C", "2i", 0.3332, 0.4703, 0.6958], ["C", "2i", 0.336, 0.9498, 0.6775], ["H", "2i", 0.1703, 0.0934, 0.9871], ["H", "2i", 0.2237, 0.5583, 0.8901], ["H", "2i", 0.3966, 0.3468, 0.4863], ["H", "2i", 0.4902, 0.5601, 0.7571], ["H", "2i", 0.5023, 0.016, 0.7236], ["O", "2i", 0.1488, 0.1136, 0.2392], ["O", "2i", 0.2796, 0.8466, 0.5299], ["O", "2i", 0.4623, 0.1975, 0.9784], ["Cl", "2i", 0.2061, 0.6444, 0.2073]], "relaxed_in": "r²SCAN+rVV10", "before_relaxation": {"source": "a measured one from the Crystallography Open Database", "space_group": "P-1", "cell": {"a": 6.944, "b": 7.154, "c": 9.165, "alpha": 102.05, "beta": 103.4, "gamma": 100.65}, "sites": [["C", "2i", 0.0129, 0.1187, 0.3049], ["C", "2i", 0.0285, 0.6296, 0.3023], ["C", "2i", 0.0686, 0.2442, 0.466], ["C", "2i", 0.08, 0.7463, 0.4554], ["C", "2i", 0.1691, 0.482, 0.7693], ["C", "2i", 0.2048, 0.9804, 0.7583], ["C", "2i", 0.2695, 0.3554, 0.5411], ["C", "2i", 0.2848, 0.1091, 0.9195], ["C", "2i", 0.3183, 0.4754, 0.6903], ["C", "2i", 0.3345, 0.9574, 0.6708], ["H", "2i", 0.1946, 0.1145, 0.9831], ["H", "2i", 0.2035, 0.5632, 0.8724], ["H", "2i", 0.3725, 0.3481, 0.4891], ["H", "2i", 0.4536, 0.5537, 0.7392], ["H", "2i", 0.4743, 0.0238, 0.7172], ["O", "2i", 0.1395, 0.1001, 0.233], ["O", "2i", 0.2811, 0.8473, 0.5226], ["O", "2i", 0.4583, 0.2071, 0.9741], ["Cl", "2i", 0.2128, 0.6244, 0.2047]]}}, "notes_on_the_results": {"notes": ["DFT reaches this structure both by itself and after a learned potential has taken the relaxation's first steps. No distortion of lower symmetry was looked for, except any that an order of spins or orbitals brings, so the crystal may be unstable against one.", "The strongest bonds, judged by their lengths, form separate C₁₀H₅O₃Cl groups, and the shortest contact between those is H–O at 2.26 Å. Between atoms other than H it is O–O at 3.03 Å.", "No moments survive from a start with parallel spins.", "The band gap is indirect, from the zone-boundary point k = (0.5, 0, −0.5) to Γ. The least direct gap lies at the zone-boundary point k = (0.5, 0, −0.5). Here k is in the reciprocal axes of the conventional cell."]}, "run_times": {"relaxation_and_ground_state": ["The learned potential PET-MAD, first guess at the structure, which DFT may not use (38 atoms): 29 s on 4 vCPUs (AMD EPYC).", "r²SCAN+rVV10 single point, 2 runs (38 atoms, spin-polarised): 15 s (36 k-points) and 19 s (30 k-points) on 16 vCPUs (Intel Xeon).", "r²SCAN+rVV10 relaxation, 5 runs (38 atoms): from 15 s (30 k-points, 2 steps) to 60 s (120 k-points, 2 steps) on 16 vCPUs (Intel Xeon), summing to 3.1 min.", "r²SCAN+rVV10 single point with band energies, 3 runs (38 atoms, 30 k-points): from 11 s (bands at 15 k-points) to 22 s (bands at 105 k-points) on 16 vCPUs (Intel Xeon), summing to 47 s.", "Together these used 73 vCPU-minutes."]}}